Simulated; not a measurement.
{"material": "amorphous Zn₅₀Mg₂₉Ge₁₆Sn₅ oxide", "family": "amorphous oxide semiconductors", "design": {"base": "Zn", "second": "Mg", "second_percent": 29, "third": "Ge", "third_percent": 16, "fourth": "Sn", "fourth_percent": 5}, "nominal_atomic_percent": {"Ge": 7.24, "Mg": 13.12, "O": 54.75, "Sn": 2.26, "Zn": 22.62}, "method": "The learned potential PET-MAD-S 1.6 cooled 6 melts of about 99 atoms (starting temperature 2600 to 3000 K) at 58 to 65 K/ps, with its pressure corrected to DFT's, to 45% of their starting temperature, and then to 300 K in a few ps. r²SCAN+rVV10 then relaxed each glass's atoms and volume at 0 K. Springs kept the hot anions from pairing. So fast a quench leaves more disorder than a real glass has, and the composition may really crystallise or unmix. VASP then calculated the cells in r²SCAN+rVV10 at one k-point, without spin. A cell counts as relaxed if no force is over 0.15 eV/Å. A learned potential proposes how the ions follow a strain or a field, and directions in which it slides are pinned. That can leave one cell's modulus a fifth too high. The moduli are Voigt's averages, an upper bound. Neighbours are counted within 1.32 times the cation's usual distance to its three nearest anions, and their means are over the cations. The mean bond length averages each kind of bond's median. The formation energy is from the elements' crystals and molecules, whose runs had their own cutoff and k-meshes, with no correction. The electrons' responses are plain r²SCAN's. The spectrum is of independent electrons on a finer mesh, with the empty bands raised by HSE06's shift. Tauc's line is fitted where α is 30,000 to 200,000 per cm, and no gap is given where it ends well below the cells' lowest transitions. The index is at 633 nm, from ε∞ in a finite field, with that spectrum's dispersion.", "check_against_measurements": {"summary": "Against measurements on dense films and bulk glasses of oxides and oxynitrides, this method's mean error, and its root-mean-square error in a change, were: density 1% low and 5% (45 cases); Young's modulus 18% low and 21% (29 cases); index 1% high and 3% (34 cases); dielectric constant κ 3% low and 37% (76 cases); Tauc gap 13% low and 23% (31 cases, and 1 with no value). Over amorphous materials of all sorts, they were 1% high and 2% for 50 bond lengths, and 1% high and 13% for 53 coordination numbers. No formation energy or thermal conductivity was compared.", "properties": {"density": {"bar": "met", "least_change_taken_as_resolved": "12%"}, "Young's modulus": {"bar": "missed, with an error in a change of 21% (23% among films), against a bar of 11% and 64% for predicting no change", "least_change_taken_as_resolved": "26%"}, "refractive index": {"bar": "missed, with an error in a change of 4.1% among films, against a bar of 3.5% and 19% for predicting no change", "least_change_taken_as_resolved": "7%"}, "dielectric constant κ": {"bar": "missed, with an error in a change of 37% (45% among films), against a bar of 15% and 90% for predicting no change", "least_change_taken_as_resolved": "57%"}, "mean bond length": {"bar": "missed, with an error in a change of 2.7% among films, against a bar of 2% and 22% for predicting no change", "least_change_taken_as_resolved": "4%"}, "mean coordination number": {"bar": "missed, with an error in a change of 13% (15% among films), against a bar of 10% and 69% for predicting no change", "least_change_taken_as_resolved": "17%"}}}, "density_g_per_cm3": {"mean": 4.707, "standard_error": 0.042, "cells": 6}, "youngs_modulus_gpa": {"mean": 92.323, "standard_error": 2.876, "cells": 6}, "refractive_index": {"mean": 1.876, "standard_error": 0.009, "cells": 4}, "static_dielectric_constant": {"mean": 10.934, "standard_error": 0.328, "cells": 4}, "mean_coordination": {"mean": 4.407, "standard_error": 0.041, "cells": 6}, "mean_bond_length_angstrom": {"mean": 1.968, "standard_error": 0.003, "cells": 6}, "formation_energy_ev_per_atom": {"mean": -1.973, "standard_error": 0.003, "cells": 6}, "reuss_lower_bound_on_youngs_modulus_gpa": 84.437, "neighbours": {"Ge": {"O": {"number": 4.14, "median_distance_angstrom": 1.773}}, "Mg": {"O": {"number": 4.808, "median_distance_angstrom": 2.017}}, "O": {"Ge": {"number": 0.549, "median_distance_angstrom": 1.773}, "Mg": {"number": 1.157, "median_distance_angstrom": 2.017}, "Sn": {"number": 0.222, "median_distance_angstrom": 2.067}, "Zn": {"number": 1.716, "median_distance_angstrom": 1.985}}, "Sn": {"O": {"number": 5.538, "median_distance_angstrom": 2.067}}, "Zn": {"O": {"number": 4.149, "median_distance_angstrom": 1.985}}}, "notes_on_the_results": {"remarks": ["HSE06's highest filled and lowest empty levels at Γ, which may be a defect's, lie 2.68, 3.06, 2.75, 3.21 eV apart in the cells. It puts the six levels on each side of the gap 1.27 eV further apart, on average, than r²SCAN does.", "No Tauc gap is given, since the fitted line ends below the cells' lowest transitions.", "The cells' own indices are 1.858, 1.893, 1.863, 1.890, and those cells' mean density is 4.718 g/cm³."]}, "run_times": ["melt and quench on the learned potential PET-MAD-S 1.6 (with VASP's single points, to correct its pressure), 6 runs (97 to 102 atoms): 1,972 to 5,043 s each on 16 vCPUs (AMD EPYC, Intel Xeon).", "r²SCAN+rVV10 relaxation in VASP, 6 runs (97 to 102 atoms): 547 to 1,089 s each on 16 vCPUs (AMD EPYC, Intel Xeon).", "r²SCAN response to a field in VASP, 4 runs (97 to 102 atoms): 1,109 to 3,006 s each on 16 vCPUs (AMD EPYC, Intel Xeon).", "r²SCAN+rVV10 force constants in VASP, 4 runs (97 to 102 atoms): 1,483 to 1,886 s each on 16 vCPUs (AMD EPYC, Intel Xeon).", "r²SCAN+rVV10 elastic constants in VASP, 6 runs (97 to 102 atoms): 2,051 to 2,689 s each on 16 vCPUs (AMD EPYC, Intel Xeon).", "HSE06 levels in VASP, 4 runs (97 to 102 atoms): 201 to 311 s each on 16 vCPUs (AMD EPYC, Intel Xeon).", "r²SCAN optical spectrum in VASP, 4 runs (97 to 102 atoms): 1,730 to 2,908 s each on 16 vCPUs (AMD EPYC)."]}